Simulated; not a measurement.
{"series": "F at the O vacancy of amorphous HfO₂ in a stack of amorphous HfO₂ on amorphous InGaZn₄O₇, by its depth at interface 1, amorphous InGaZn₄O₇ under amorphous HfO₂", "what_changes": "its depth, and with it the local bonds and strain, which differ from site to site", "about": "These values are gathered from the members' own records, and the series may have further members that aren't given here. A pair of members is compared in the methods that have both. The methods disagree on it if two put it in opposite orders, each by more than any stated margin, and it's otherwise too close to tell if one is within that margin. Signs are counted likewise. A percentage is null where the mean size is within the margin. Agreement between methods doesn't show that they're right.", "quantities": [{"quantity": "the binding energy against the free atoms or radicals, in eV, with the Fermi level at mid-gap in amorphous InGaZn₄O₇", "methods_and_checks": ["Plane-wave PAW DFT, with waves that fade out about a cutoff of 510 eV and end at 561, the one k-point (¼, ¼, ¼) and 0.01 eV of Gaussian smearing. The meta-GGA r²SCAN and the screened hybrid HSE06 each relaxed all the atoms, at a fixed lattice. The learned potential PET-MAD proposed the forms. Each defect is in its lowest held charge, and a group such as OH is whole unless a note says otherwise. A layer's band edges are calculated apart, in the same functional on a k-mesh, and lined up by the potential at its inner atoms. They are the bulk material's, and lack a thin layer's confinement, though a monolayer's are those of the lone sheet. A crystal's have r²SCAN's shift from spin–orbit coupling, which nothing else has, and a glass's lie in the tails of its bands. Against 10 measured activation energies of H₂'s reaction with dangling bonds and of the H's loss, with zero-point terms, HSE06 was 0.35 eV off on average (16% of their size). That missed our marks, but beat predicting no change between like cases. The others' mean misses were: HISS 0.36 eV (17%), r²SCAN 0.39 eV (18%). At the Si and Ge of a channel, its barriers counted from H₂ in the gas were on average 0.33 eV too low (21%), and its energies to free an H atom 0.48 eV too high (18%). Some of the measured barriers count from H₂ dissolved in the oxide, which could move that first error by 0.1 eV (6%) either way. Those are all in Si, SiGe, SiC or SiO₂, and no other material's, passivant's or step's energy was checked. r²SCAN's anharmonic X–H stretches were on average 2.6% from 12 measured ones, some of them on free surfaces. That failed our check, as it did no better between like cases than predicting no change. Against 10 measured levels of dangling bonds at Si and SiC under SiO₂, HSE06 was 0.58 eV off on average (28% of the gap). That failed our check, as it did no better between like cases than predicting no change. On Si its +1/0 levels were on average 0.31 eV too low (28%), and its 0/−1 levels 0.13 eV too high (12%). On SiC those of a C adatom over a second-layer C, which may not be the measured centre, were 2.01 eV too high (62%). Against 46 measured levels of main-group defects in bulk crystals, placed in the middle of such stacks' channels, HSE06 gave a value for 43, and was 0.13 eV off on average (7% of the gap). That missed our marks, but beat predicting no change between like cases. Against 24 measured levels of transition metals placed likewise, HSE06 was 0.18 eV off on average (13% of the gap). That passed our check. Against 9 measured levels in insulators, which are less surely assigned, HSE06 gave a value for 7, and was 0.54 eV off on average (8% of the insulator's calculated gap), mostly too low. That missed our marks, but beat predicting no change between like cases. Against 36 measured valence offsets at insulators, HSE06 was 0.73 eV off on average (36% of their size), mostly too low. That missed our marks, but beat predicting no change between like cases. HSE06's isotropic hyperfine couplings were a median of 22% from 9 measured ones. That missed our marks, but beat predicting no change between like cases."], "members": [{"member": "at a depth of 0.2 Å (O236, which was bonded to two Hf and one Zn)", "note": "At mid-gap HSE06 has the charge +2 when bare, and +1 with the passivant. Bare: In HSE06's charge +2 every held start rebonded, so that the defect left the site at which it was made, or spread into the glass. A level to a charge that stayed includes that rearrangement, which needn't be undone when the carrier returns. Bare: In HSE06's charge +1 the stack has rebonded well beyond the defect, and an atom over 5 Å away has moved by over 1 Å. Its energy and levels include that rearrangement. With the passivant: In HSE06's charge +1 the form given has rebonded, so that the defect left the site at which it was made, or spread into the glass.", "HSE06": 2.73, "HISS": 2.8, "r²SCAN": 3.4}, {"member": "at a depth of 1.0 Å (O191, which was bonded to two Hf and one Zn)", "note": "At mid-gap HSE06 has the charge +2 when bare, and +1 with the passivant. Bare: In HSE06's charge +2 every held start rebonded, so that the defect left the site at which it was made, or spread into the glass. A level to a charge that stayed includes that rearrangement, which needn't be undone when the carrier returns.", "HSE06": 2.95, "HISS": 2.96, "r²SCAN": 3.64}, {"member": "at a depth of 1.8 Å (O238, which was bonded to three Hf)", "note": "At mid-gap HSE06 has the charge +2 when bare, and +1 with the passivant. Bare: In HSE06's charge +2 every held start rebonded, so that the defect left the site at which it was made, or spread into the glass.", "HSE06": 2.72, "HISS": 2.76, "r²SCAN": 3.42}, {"member": "at a depth of 5.4 Å (O96, which was bonded to three Hf)", "note": "At mid-gap HSE06 has the charge +2 when bare, and +1 with the passivant. Bare: In HSE06's charge +2 every held start rebonded, so that the defect left the site at which it was made, or spread into the glass. A level to a charge that stayed includes that rearrangement, which needn't be undone when the carrier returns.", "HSE06": 2.7, "HISS": 2.71, "r²SCAN": 3.4}], "agreement": {"margin": 0.05, "all methods": {"on_each_member's_sign": {"agree": 4, "disagree": 0}, "on_each_pair's_order": {"agree": 3, "disagree": 0, "too_close_to_tell": 3}}, "HISS against HSE06": {"on_each_member's_sign": {"agree": 4, "disagree": 0}, "on_each_pair's_order": {"agree": 3, "disagree": 0, "too_close_to_tell": 3}, "mean_difference": 0.0325, "mean_absolute_difference_as_percent_of_the_mean_size": 1.2, "mean_absolute_difference_in_changes_between_members_as_percent_of_their_mean_size": 27.6}, "r²SCAN against HSE06": {"on_each_member's_sign": {"agree": 4, "disagree": 0}, "on_each_pair's_order": {"agree": 3, "disagree": 0, "too_close_to_tell": 3}, "mean_difference": 0.69, "mean_absolute_difference_as_percent_of_the_mean_size": 24.9, "mean_absolute_difference_in_changes_between_members_as_percent_of_their_mean_size": 13.2}}}, {"quantity": "the energy that passivation takes up, in eV, with atoms exchanged with their elements and the Fermi level at mid-gap in amorphous InGaZn₄O₇", "methods_and_checks": ["Plane-wave PAW DFT, with waves that fade out about a cutoff of 510 eV and end at 561, the one k-point (¼, ¼, ¼) and 0.01 eV of Gaussian smearing. The meta-GGA r²SCAN and the screened hybrid HSE06 each relaxed all the atoms, at a fixed lattice. The learned potential PET-MAD proposed the forms. Each defect is in its lowest held charge, and a group such as OH is whole unless a note says otherwise. A layer's band edges are calculated apart, in the same functional on a k-mesh, and lined up by the potential at its inner atoms. They are the bulk material's, and lack a thin layer's confinement, though a monolayer's are those of the lone sheet. A crystal's have r²SCAN's shift from spin–orbit coupling, which nothing else has, and a glass's lie in the tails of its bands. Against 10 measured activation energies of H₂'s reaction with dangling bonds and of the H's loss, with zero-point terms, HSE06 was 0.35 eV off on average (16% of their size). That missed our marks, but beat predicting no change between like cases. The others' mean misses were: HISS 0.36 eV (17%), r²SCAN 0.39 eV (18%). At the Si and Ge of a channel, its barriers counted from H₂ in the gas were on average 0.33 eV too low (21%), and its energies to free an H atom 0.48 eV too high (18%). Some of the measured barriers count from H₂ dissolved in the oxide, which could move that first error by 0.1 eV (6%) either way. Those are all in Si, SiGe, SiC or SiO₂, and no other material's, passivant's or step's energy was checked. r²SCAN's anharmonic X–H stretches were on average 2.6% from 12 measured ones, some of them on free surfaces. That failed our check, as it did no better between like cases than predicting no change. Against 10 measured levels of dangling bonds at Si and SiC under SiO₂, HSE06 was 0.58 eV off on average (28% of the gap). That failed our check, as it did no better between like cases than predicting no change. On Si its +1/0 levels were on average 0.31 eV too low (28%), and its 0/−1 levels 0.13 eV too high (12%). On SiC those of a C adatom over a second-layer C, which may not be the measured centre, were 2.01 eV too high (62%). Against 46 measured levels of main-group defects in bulk crystals, placed in the middle of such stacks' channels, HSE06 gave a value for 43, and was 0.13 eV off on average (7% of the gap). That missed our marks, but beat predicting no change between like cases. Against 24 measured levels of transition metals placed likewise, HSE06 was 0.18 eV off on average (13% of the gap). That passed our check. Against 9 measured levels in insulators, which are less surely assigned, HSE06 gave a value for 7, and was 0.54 eV off on average (8% of the insulator's calculated gap), mostly too low. That missed our marks, but beat predicting no change between like cases. Against 36 measured valence offsets at insulators, HSE06 was 0.73 eV off on average (36% of their size), mostly too low. That missed our marks, but beat predicting no change between like cases. HSE06's isotropic hyperfine couplings were a median of 22% from 9 measured ones. That missed our marks, but beat predicting no change between like cases."], "members": [{"member": "at a depth of 0.2 Å (O236, which was bonded to two Hf and one Zn)", "note": "At mid-gap HSE06 has the charge +2 when bare, and +1 with the passivant. Bare: In HSE06's charge +2 every held start rebonded, so that the defect left the site at which it was made, or spread into the glass. A level to a charge that stayed includes that rearrangement, which needn't be undone when the carrier returns. Bare: In HSE06's charge +1 the stack has rebonded well beyond the defect, and an atom over 5 Å away has moved by over 1 Å. Its energy and levels include that rearrangement. With the passivant: In HSE06's charge +1 the form given has rebonded, so that the defect left the site at which it was made, or spread into the glass.", "HSE06": -1.95, "HISS": -2.15, "r²SCAN": -2.55}, {"member": "at a depth of 1.0 Å (O191, which was bonded to two Hf and one Zn)", "note": "At mid-gap HSE06 has the charge +2 when bare, and +1 with the passivant. Bare: In HSE06's charge +2 every held start rebonded, so that the defect left the site at which it was made, or spread into the glass. A level to a charge that stayed includes that rearrangement, which needn't be undone when the carrier returns.", "HSE06": -2.17, "HISS": -2.31, "r²SCAN": -2.78}, {"member": "at a depth of 1.8 Å (O238, which was bonded to three Hf)", "note": "At mid-gap HSE06 has the charge +2 when bare, and +1 with the passivant. Bare: In HSE06's charge +2 every held start rebonded, so that the defect left the site at which it was made, or spread into the glass.", "HSE06": -1.94, "HISS": -2.11, "r²SCAN": -2.57}, {"member": "at a depth of 5.4 Å (O96, which was bonded to three Hf)", "note": "At mid-gap HSE06 has the charge +2 when bare, and +1 with the passivant. Bare: In HSE06's charge +2 every held start rebonded, so that the defect left the site at which it was made, or spread into the glass. A level to a charge that stayed includes that rearrangement, which needn't be undone when the carrier returns.", "HSE06": -1.92, "HISS": -2.06, "r²SCAN": -2.55}], "agreement": {"margin": 0.05, "all methods": {"on_each_member's_sign": {"agree": 4, "disagree": 0}, "on_each_pair's_order": {"agree": 3, "disagree": 0, "too_close_to_tell": 3}}, "HISS against HSE06": {"on_each_member's_sign": {"agree": 4, "disagree": 0}, "on_each_pair's_order": {"agree": 3, "disagree": 0, "too_close_to_tell": 3}, "mean_difference": -0.163, "mean_absolute_difference_as_percent_of_the_mean_size": 8.1, "mean_absolute_difference_in_changes_between_members_as_percent_of_their_mean_size": 27.6}, "r²SCAN against HSE06": {"on_each_member's_sign": {"agree": 4, "disagree": 0}, "on_each_pair's_order": {"agree": 3, "disagree": 0, "too_close_to_tell": 3}, "mean_difference": -0.617, "mean_absolute_difference_as_percent_of_the_mean_size": 31.0, "mean_absolute_difference_in_changes_between_members_as_percent_of_their_mean_size": 14.5}}}]}